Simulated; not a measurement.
{"formula": "Y5Ir2Pd", "space_group": "I4/mcm", "property": "relaxed structure and formation energy", "method": {"name": "r²SCAN", "program": "our DFT code", "known_error": "On alloys and other crystals with few anions or none in our tests, it missed measured formation enthalpies by 0.05 eV per atom and volumes by 1.5% on average. Its competing phases and elements may have used any of our builds. Put on one zero, their energies agreed within 0.13 meV per atom in nine of ten, but about one magnetic run in fifty ended in another state."}, "notes": ["A learned potential took the relaxation's first steps, and DFT finished it. No distortion of lower symmetry was looked for, except any that an order of spins or orbitals brings, so the crystal may be unstable against one.", "The values with spin–orbit coupling rest on a further run, with no atom moved and the spins started along c. All the others leave it out. In our tests on six compounds, our DFT code and VASP differed by 0.01 eV per atom on average in the coupling's effect on the formation energy.", "The hull is built from a list of measured and predicted phases of these elements, in the same method. Most of those were relaxed by a learned potential and then loosely by DFT, which in a few left the potential's cell as it was.", "In our tests the cohesive energies of 22 transition metals missed by 0.4 eV per atom on average, and a compound carries its elements' errors in proportion.", "The states at the Fermi level are averaged over about 0.1 eV.", "A label such as Y1 counts that element's sites, in the structure's order.", "The formation energy is relative to hcp Y (ferromagnetic in r²SCAN, unlike the real metal; the moments lower that metal by about 40 meV per Y atom), fcc Ir and fcc Pd (ferromagnetic in r²SCAN, unlike the real metal; the moments lower that metal by about 10 meV per Pd atom).", "Our list of phases has no other structure of this formula, so none was compared."], "caution": "Some of these results are doubtful; see the notes after them.", "structure": {"cell": {"a": 7.553, "c": 13.595}, "sites": [["Y", "4c", 0, 0, 0], ["Y", "16l", 0.1655, 0.6655, 0.1385], ["Ir", "8h", 0.3641, 0.8641, 0], ["Pd", "4a", 0, 0, 0.25]], "relaxed_in": "r²SCAN", "before_relaxation": {"source": "a calculated one from the Alexandria database", "space_group": "I4/mcm", "cell": {"a": 7.596, "c": 13.578}, "sites": [["Y", "4c", 0, 0, 0], ["Y", "16l", 0.1649, 0.6649, 0.139], ["Ir", "8h", 0.3642, 0.8642, 0], ["Pd", "4a", 0, 0, 0.25]]}}, "values": {"formation_energy_eV_per_atom": -0.77, "energy_above_hull_meV_per_atom": 34, "cohesive_energy_eV_per_atom": 5.64, "band_gap_eV": 0.0, "states_at_fermi_level_per_eV_per_atom": 0.88, "unenhanced_sommerfeld_coefficient_mJ_per_K2_per_mol_of_atoms": 2.07, "density_g_per_cm3": 8.01, "volume_Å3_per_atom": 24.23, "magnetic_order": "ferromagnetic", "kind_of_order_is_decided_in_this_method": false, "net_moment_μB_per_formula_unit": 0.33, "formation_energy_with_spin_orbit_eV_per_atom": -0.76, "band_gap_with_spin_orbit_eV": 0.0, "states_at_fermi_level_with_spin_orbit_per_eV_per_atom": 0.86, "dimensions_of_bonding": 3, "is_polar": false, "nearest_neighbours_Å": {"Y–Ir": 2.84, "Y–Pd": 3.2}, "neighbours": {"Y1": "4 Ir at 2.94 Å, 8 Y at 3.39 Å and 2 Pd at 3.40 Å", "Y2": "3 Ir (1 at 2.84 and 2 at 2.96 Å), 2 Pd at 3.20 Å and 4 Y (2 at 3.39, 1 at 3.53 and 1 at 3.54 Å)", "Ir": "8 Y (2 at 2.84, 2 at 2.94 and 4 at 2.96 Å) and 1 Ir at 2.90 Å", "Pd": "10 Y (8 at 3.20 and 2 at 3.40 Å)"}, "lowest_mixture_of_other_formulas": [{"formula": "Y7Ir3", "space_group": "Pnma", "share_of_atoms": 0.417, "formation_energy_eV_per_atom": -0.713, "structure_is_by_analogy": true}, {"formula": "Y5Ir3", "space_group": "P4/ncc", "share_of_atoms": 0.333, "formation_energy_eV_per_atom": -0.832, "structure_is_from": "the Materials Project"}, {"formula": "YPd", "space_group": "Cmcm", "share_of_atoms": 0.25, "formation_energy_eV_per_atom": -0.921, "structure_is_from": "the Materials Project"}], "energy_above_that_mixture_meV_per_atom": 34}, "notes_on_the_results": {"notes": ["Its moments are too faint for the states to be ranked, so the kind of order isn't decided.", "DFT often gives a metal weak moments that the real one lacks, so this one's may not be real."]}, "run_times": {"relaxation_and_ground_state": ["The learned potential PET-MAD, first guess at the structure, which DFT may not use (16 atoms): 14 s on 4 vCPUs (Intel Xeon).", "Our DFT code, r²SCAN single point, 2 runs (16 atoms): 13 s (3×3×3 k-mesh, spin-polarised) and 17 s (5×5×5 k-mesh, light settings) on 4 vCPUs.", "Our DFT code, r²SCAN single point, 10 runs (16 atoms, spin-polarised): from 8 s to 1.9 min (both of those: 5×5×5 k-mesh, light settings) on 16 vCPUs, summing to 5.9 min.", "Our DFT code, r²SCAN relaxation (16 atoms, 5×5×5 k-mesh, spin-polarised, 6 steps): 28 s on 16 vCPUs (AMD EPYC).", "Our DFT code, r²SCAN single point with band energies (16 atoms, 245 k-points, bands at 70 k-points, spin-polarised): 49 s on 16 vCPUs (Intel Xeon).", "Our DFT code, r²SCAN single point with density of states (16 atoms, 75 k-points, 600-point k-mesh for the density of states, spin-polarised): 31 s on 16 vCPUs (AMD EPYC).", "Our DFT code, r²SCAN+SOC single point with density of states (16 atoms, 75 k-points, 600-point k-mesh for the density of states): 96 s on 16 vCPUs (AMD EPYC).", "Together these used 2.5 vCPU-hours."]}}